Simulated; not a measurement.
{"fragment": "CH3", "formula": "CH3", "covered_by": "Cu*, 32 in the cell, or 21.9 a nm²", "face": "θ-CuAl₂(001)", "about": "Part of a network of reactions for the thermal atomic layer deposition of CuAl2 on itself. The slab was cut from the crystal at rev-vdW-DF2's lattice (a = 6.044, c = 4.870 Å), and is 7.1 Å thick, with its lowest 55% of atoms held and Al outermost. In rev-vdW-DF2 it had the lowest surface energy of 29 endings of 9 low-index faces that aren't polar, each in its smallest cell, at chemical potentials midway between those of the film's equilibria with its two neighbouring solids. In rev-vdW-DF2's tests of this slab with Cl, CO and an adatom, a finer k-mesh than the energies' moved an energy of adsorption by up to 0.07 eV (5.8%), a wider cell (where the site was the same) by 0.02 eV (1.8%), and more held layers by 0.10 eV (8.0%), where the percentages are of those energies' mean size. The film is taken to be this form of the crystal, though it may grow in another, or be amorphous.", "method": "Plane-wave PAW DFT in our DFT code. rev-vdW-DF2 made the structures and vibrations, from starts that learned potentials proposed, and r²SCAN+rVV10, optB88-vdW and RPBE are single points on those structures. optB88-vdW is close kin to rev-vdW-DF2, so their agreement shows little. RPBE has no dispersion, so it binds large fragments too weakly, to the slab and to each other. A star marks what is adsorbed. Energies are electronic, with no zero-point energy unless they say so. PET-MAD ran with D3 dispersion. The slab is Al64Cu24, with its lowest 48 atoms held, in a cell of 1.46 nm² by 25 Å, with a dipole correction. Its k-mesh is 3×3 for structures and 3×3 for energies, which are extrapolated from a Gaussian smearing of 0.2 eV. Each energy had a search for lower electronic states. rev-vdW-DF2's also tested for a magnet, and the other methods have spin only where it found one. In a bond or a structure the slab's atoms are marked (s) and the layer's (l), and z is from the slab's highest atom under the layer alone. Atoms count as bonded within 1.22 times the sum of their covalent radii plus 0.1 Å, and hollows of different stacking aren't told apart. Wavenumbers are with the slab held still, so by the reduced mass the stretch of a bond to one of its atoms is too low, by up to about half where that atom is much the lighter. The layer is held still too, so the stretch of a heavy atom's bond to one of its light atoms can be several times too low. The layer serves as the surface. Its atoms stay near their places in the lowest arrangement found in which all touch the slab, and none of the slab's moves by over about 1.8 Å. Each energy is taken against that layer alone. Whatever the equation names is added to the whole layer. Whether such a layer would form, or last at a process's temperature, isn't tested here.", "the_layer_alone_in_rev-vdW-DF2": {"copies_by_their_bonds": {"Cu to 2 Al": 9, "Cu to 4 Al and 1 Cu": 8, "Cu to 1 Al": 6, "Cu to 3 Al": 5, "Cu to 7 Al and 1 Cu": 2, "Cu to 6 Al and 1 Cu": 1, "Cu to 6 Al and 2 Cu": 1}, "contacts_of_bonding_length_between_copies": {"Cu–Cu": 73}, "it_rebuilds_the_face": "It moves atoms of the slab by up to about 1.6 Å."}, "known_errors": ["Against 9 binding energies of H, O and small molecules on Ru, Rh and Ir, derived from measurements, the mean absolute error was 0.33 eV (29% of the mean size) in rev-vdW-DF2, 0.49 (43%) in r²SCAN+rVV10, 0.33 (29%) in optB88-vdW and 0.29 (25%) in RPBE. In rev-vdW-DF2, all of them were too strong. RPBE's error is mostly that of NH₃ and two alkanes, which it binds too weakly or not at all. In rev-vdW-DF2, 7 differences between them of over 0.2 eV (0.61 on average) were 25% off, and 100% had the right sign. So rev-vdW-DF2 missed our pass mark (0.2 eV and 25%, with differences under 50% off and 85% right in sign). Trends between faces are barely tested. No measured case had a halogen, a precursor or a large ligand, or was on Mo or a compound.", "That check is of clean faces. Among spectators only two values were checked, water's binding among O on Ru and CO's barrier to burning among O on Rh (with 0.44 of a layer, against the measured 0.5), and the mean absolute error was 0.18 eV (20% of the mean size) in rev-vdW-DF2, 0.33 (37%) in r²SCAN+rVV10, 0.18 (21%) in optB88-vdW and 0.27 (30%) in RPBE. These are too few for a pass.", "A lower arrangement may exist. A fragment that is no step's reactant has seldom had such a start.", "Of 161 random states and tops on covered faces, a search twice as long from another seed found one lower by over 0.1 eV for 29 (18%), by 1.12 eV at most, and only a higher one for 25. It found one for 1 of the 2 that had none.", "In 14 random cases with no spin in the narrower cells, VASP's r²SCAN+rVV10 gave the saddles' heights over their two ends within 0.008 eV of this program's on average (1.0% of their mean size), and 0.04 eV at worst."], "search": "The learned potential PET-MAD relaxed 32 starts, and then 16 changes to the lowest. Another learned potential relaxed the lowest again, with more starts. DFT relaxed 3 of the proposed structures.", "reaction": "CH3(g) → CH3*", "its_energy_eV": {"covered": {"r²SCAN+rVV10": -2.11, "optB88-vdW": -1.19, "RPBE": -0.62, "signs": "agree"}, "clean": {"rev-vdW-DF2": -2.27, "r²SCAN+rVV10": -2.11, "optB88-vdW": -2.3, "RPBE": -1.95}}, "rise_from_the_clean_face_eV": {"r²SCAN+rVV10": 0.0, "optB88-vdW": 1.11, "RPBE": 1.33, "signs": "too near zero to tell"}, "in_rev-vdW-DF2": {"bonded": "C to 3 Cu", "bonded_on_the_clean_face": "C to 1 Al", "bonds_to_the_slab_Å": {"C1–Cu(l)": [2.13, 2.21, 2.22]}, "own_bonds_Å": {"C1–H2": 1.12, "C1–H3": 1.11, "C1–H4": 1.11}, "bader_charge_e": -0.33, "bader_charges_e": {"C1": -0.4, "H2": 0.01, "H3": 0.02, "H4": 0.04}, "work_function_eV": {"the_layer_alone": 4.59, "with_it": 4.54}, "wavenumbers_cm-1": "159 187 294 357 559 606 1209 1335 1366 2777 2844 2930", "structure_Å": "C1 0.00 0.00 3.70; H2 -0.41 0.96 4.11; H3 -0.62 -0.79 4.19; H4 1.01 -0.09 4.15; Cu(l) -0.98 -1.31 2.20; Cu(l) -0.71 1.44 2.18; Cu(l) 1.15 -0.30 1.94"}, "doubts": ["Some of these results are doubtful; see the notes after them."], "notes_on_the_results": {"doubts": ["CH3* moves distant atoms of the slab or the layer by up to 1.1 Å, so its energy may include a change of the face itself.", "The layer itself may not last. In rev-vdW-DF2 a structure of it in which one of the slab's atoms left its site lay 0.98 eV lower, and was set aside."]}, "run_times": ["a search for a fragment's layers with the learned potential PET-MAD (123 atoms): 3,510 s on 16 vCPUs (AMD EPYC).", "anneals by molecular dynamics, and relaxations with a learned potential, and not DFT (120 atoms): 101 s on one shared H100.", "relaxations with a learned potential, and not DFT, 2 runs (120 to 124 atoms): 2 to 22 s each on one shared H100.", "rev-vdW-DF2 relaxation of a slab in our DFT code, 7 runs (120 to 124 atoms): 137 to 639 s each on 32 vCPUs (AMD EPYC, Intel Xeon).", "rev-vdW-DF2 single point on a slab in our DFT code, with a search for lower electronic states, 6 runs (120 to 124 atoms): 57 to 465 s each on 16 vCPUs (AMD EPYC, Intel Xeon).", "a search for a fragment's poses with the learned potential PET-MAD (124 atoms): 389 s on 16 vCPUs (Intel Xeon).", "r²SCAN+rVV10 single point on a slab in our DFT code, with a search for lower electronic states, 3 runs (120 to 124 atoms): 234 to 260 s each on 16 vCPUs (AMD EPYC).", "optB88-vdW single point on a slab in our DFT code, with a search for lower electronic states, 3 runs (120 to 124 atoms): 53 to 208 s each on 16 vCPUs (AMD EPYC, Intel Xeon).", "RPBE single point on a slab in our DFT code, with a search for lower electronic states, 3 runs (120 to 124 atoms): 60 to 189 s each on 16 vCPUs (AMD EPYC, Intel Xeon).", "rev-vdW-DF2 force constants of an adsorbate by finite differences in our DFT code (124 atoms): 1,096 s on 16 vCPUs (AMD EPYC).", "rev-vdW-DF2 relaxation of a slab in our DFT code (120 atoms): 438 s on 16 vCPUs (AMD EPYC)."]}